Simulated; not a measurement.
{"material": "Ru(0001) on ReB₂(10−10) (rhenium diboride structure)", "family": "metal films on borides", "design": {"metal": "Ru(0001)", "substrate": "ReB2(10-10)"}, "interface": "Ru(0001) on ReB₂(10−10) (rhenium diboride structure)", "metal_structure": "hcp", "model": "A clean film on a clean face, at 0 K. It is strained to a common cell with at least six of its atoms to a layer, and never to a smaller one or a multiple of that, even where the two lattices match, so it usually meets the face at many different sites. The work of adhesion is the work to part them, or twice the metal's surface energy if that is less. The contact angle follows from it by the Young–Dupré equation.", "method": "r²SCAN+rVV10 with PAW at 450 eV, in the DFT code. The learned potential PET-MAD searched for the face's reconstruction and the film's placing, and DFT relaxed the lowest that it found, with the ceramic's lower half held and the film's outer layers rigid. There is no dipole correction. Each material's crystal and surface energy, and an insulator's band edges, were calculated once beforehand, and aren't among this design's timed runs.", "check_against_measurements": {"summary": "The work of adhesion was compared with published wetting, mostly read at second hand (Samsonov 1973, Passerone 2006 and 2007, and others). Nearly all is of liquid drops, whose works were divided by 0.78, the median ratio of the liquids' measured tensions to the calculated surface energies. On 18 pairs, changes were 1.21 J/m² off, against 1.36 for predicting none. All 18 were calculated to wet fully, though 13 were measured at over 90°, perhaps on oxidised faces. Each value is then twice the metal's surface energy, whatever the substrate. With one disputed pair, Cu on TiB₂, the method is no better than predicting no change. The height is unchecked. Those pairs are all on TiB₂, ZrB₂ and HfB₂, so the other borides are unchecked, as are films of Sb, Bi and compounds.", "properties": {"work of adhesion": {"bar": "missed, with an error in a change of 1.21 J/m² where at most 0.45 was allowed, and 55% of signs right where 80% were needed", "least_change_taken_as_resolved": "1.3 J/m²"}}}, "work_of_adhesion_J_per_m2": 5.2, "work_to_part_J_per_m2": 5.2, "work_to_part_before_sides_relax_J_per_m2": 5.96, "work_to_part_by_PET_MAD_J_per_m2": 4.26, "given_back_as_sides_relax_J_per_m2": {"film": 0.41, "ceramic": 0.35}, "contact_angle_degrees": 53, "metal_surface_energy_J_per_m2": 3.24, "ceramic_surface_energy_mean_of_both_faces_J_per_m2": 3.74, "first_layer_above_highest_ceramic_atom_angstrom": 1.91, "first_layer_to_nearest_ceramic_atom": {"Ru–Re": {"least_angstrom": 2.42, "mean_angstrom": 2.78, "film_atoms": 14, "film_atoms_near_the_least": 6, "near_means_within_angstrom": 0.35}, "Ru–B": {"least_angstrom": 2.14, "mean_angstrom": 2.4, "film_atoms": 14, "film_atoms_near_the_least": 10, "near_means_within_angstrom": 0.35}}, "in_the_top_angstrom_of_a_cell_of_the_bare_face": "2 Re and 4 B", "area_angstrom2": 86.4, "film_principal_strains": [0.0114, -0.0301], "angle_as_laid_between_film_shortest_in_plane_bond_and_face_shortest_repeat_degrees": 23.2, "k_mesh": [3, 3, 1], "crystals": ["ReB₂ is indexed in P63/mmc, with a = 2.897 Å, c = 7.457 Å, as DFT relaxed it. It started from the Crystallography Open Database's entry 2310090, which PET-MAD relaxed first."], "structure_relaxed_by_PET_MAD": {"cell_angstrom": [[5.794, 7.457, 0.0], [-5.794, 7.457, 0.0], [0.0, 0.0, 27.676]], "elements": ["Re", "Re", "Re", "Re", "B", "B", "B", "B", "B", "B", "B", "B", "Re", "Re", "Re", "Re", "B", "B", "B", "B", "B", "B", "B", "B", "Re", "Re", "Re", "Re", "B", "B", "B", "B", "B", "B", "B", "B", "Re", "Re", "Re", "Re", "B", "B", "B", "B", "B", "B", "B", "B", "Re", "Re", "Re", "Re", "B", "B", "B", "B", "B", "B", "B", "B", "Re", "Re", "Re", "Re", "B", "B", "B", "B", "B", "B", "B", "B", "Re", "Re", "Re", "Re", "B", "B", "B", "B", "B", "B", "B", "B", "Re", "Re", "Re", "Re", "B", "B", "B", "B", "B", "B", "B", "B", "Ru", "Ru", "Ru", "Ru", "Ru", "Ru", "Ru", "Ru", "Ru", "Ru", "Ru", "Ru", "Ru", "Ru", "Ru", "Ru", "Ru", "Ru", "Ru", "Ru", "Ru", "Ru", "Ru", "Ru", "Ru", "Ru", "Ru", "Ru", "Ru", "Ru", "Ru", "Ru", "Ru", "Ru", "Ru", "Ru", "Ru", "Ru", "Ru", "Ru", "Ru", "Ru", "Ru", "Ru", "Ru", "Ru", "Ru", "Ru", "Ru", "Ru", "Ru", "Ru", "Ru", "Ru", "Ru", "Ru"], "positions_angstrom": [[-2.896, 9.321, 5.502], [0.001, 1.864, 5.502], [0.001, 9.321, 5.502], [2.898, 9.321, 5.502], [2.899, 4.072, 5.5], [0.002, 4.072, 5.5], [0.002, 11.529, 5.5], [-2.896, 4.072, 5.5], [2.898, 7.113, 5.502], [0.001, 7.113, 5.502], [0.001, 14.57, 5.502], [-2.896, 7.113, 5.502], [-1.448, 13.049, 6.213], [1.45, 5.592, 6.213], [-4.345, 5.592, 6.213], [-1.448, 5.592, 6.213], [-1.447, 10.831, 6.113], [1.45, 3.374, 6.113], [1.45, 10.831, 6.113], [-1.447, 3.374, 6.113], [-1.447, 7.811, 6.113], [-4.345, 7.811, 6.113], [1.45, 7.811, 6.113], [4.347, 7.811, 6.113], [-1.448, 9.321, 7.865], [-4.346, 9.321, 7.865], [1.449, 9.321, 7.865], [-1.448, 1.864, 7.865], [-1.448, 11.536, 7.872], [1.449, 4.079, 7.872], [1.449, 11.536, 7.872], [-1.448, 4.079, 7.872], [4.346, 7.106, 7.872], [1.449, 7.106, 7.872], [-4.346, 7.106, 7.872], [-1.448, 7.106, 7.872], [2.897, 5.593, 8.704], [-0.0, 5.593, 8.704], [0.0, 13.05, 8.704], [-2.897, 5.593, 8.704], [-2.897, 10.827, 8.704], [-0.0, 3.37, 8.704], [0.0, 10.827, 8.704], [2.897, 10.827, 8.704], [-2.897, 7.815, 8.704], [0.0, 0.358, 8.704], [-0.0, 7.815, 8.704], [2.897, 7.815, 8.704], [-2.895, 9.32, 10.427], [0.005, 1.866, 10.41], [0.0, 9.317, 10.408], [2.899, 9.319, 10.38], [2.898, 4.081, 10.391], [0.005, 4.086, 10.385], [-0.002, 11.539, 10.375], [-2.897, 4.084, 10.379], [2.898, 7.101, 10.378], [-0.005, 7.097, 10.384], [0.008, 14.561, 10.376], [-2.895, 7.104, 10.392], [4.358, 5.587, 11.203], [1.45, 5.588, 11.223], [-4.351, 5.594, 11.209], [-1.449, 5.59, 11.224], [-1.447, 10.823, 11.237], [1.448, 3.369, 11.255], [1.444, 10.822, 11.202], [-1.445, 3.373, 11.212], [-1.448, 7.814, 11.254], [-4.343, 7.821, 11.242], [1.443, 7.809, 11.213], [4.352, 7.819, 11.199], [-1.443, 9.309, 12.932], [-4.35, 9.328, 12.945], [1.446, 9.302, 12.885], [-1.447, 1.871, 12.88], [-1.436, 11.52, 12.912], [1.456, 4.094, 12.924], [1.426, 11.509, 12.857], [-1.437, 4.08, 12.882], [4.374, 7.126, 12.849], [1.435, 7.097, 12.88], [-4.344, 7.124, 12.92], [-1.458, 7.092, 12.925], [2.953, 5.635, 13.621], [-0.003, 5.593, 13.662], [0.008, 13.051, 13.611], [-2.942, 5.531, 13.638], [-2.916, 10.809, 13.773], [-0.024, 3.36, 13.829], [0.056, 10.804, 13.78], [2.888, 10.808, 13.602], [-2.866, 7.828, 13.787], [-0.043, 0.374, 13.775], [0.015, 7.825, 13.836], [2.909, 7.819, 13.592], [-1.047, 13.864, 15.837], [-0.533, 16.574, 15.593], [-2.635, 18.166, 15.74], [-4.703, 19.708, 15.84], [1.909, 17.625, 15.756], [-0.151, 19.182, 15.9], [-2.142, 20.853, 15.932], [1.487, 14.89, 15.375], [2.237, 20.24, 15.954], [0.273, 21.856, 15.893], [-1.816, 23.47, 15.726], [2.725, 22.924, 15.729], [0.622, 24.488, 15.64], [4.357, 18.714, 15.343], [0.546, 13.721, 17.872], [0.949, 16.341, 17.84], [-1.127, 17.944, 17.916], [-3.15, 19.587, 17.914], [3.456, 17.458, 17.82], [1.356, 18.983, 17.944], [-0.67, 20.651, 17.99], [-2.79, 22.277, 17.896], [3.868, 20.084, 17.893], [1.811, 21.749, 17.928], [-0.296, 23.335, 17.904], [-1.515, 15.37, 17.85], [-3.618, 16.935, 17.822], [0.1, 25.942, 17.855], [-0.98, 13.882, 20.048], [-0.566, 16.545, 20.048], [-2.636, 18.143, 20.048], [-4.705, 19.741, 20.048], [1.917, 17.61, 20.048], [-0.153, 19.208, 20.048], [-2.222, 20.806, 20.048], [1.503, 14.947, 20.048], [2.331, 20.273, 20.048], [0.261, 21.871, 20.048], [-1.808, 23.469, 20.048], [2.745, 22.936, 20.048], [0.675, 24.534, 20.048], [4.4, 18.675, 20.048], [0.537, 13.704, 22.176], [0.951, 16.367, 22.176], [-1.118, 17.965, 22.176], [-3.188, 19.563, 22.176], [3.434, 17.432, 22.176], [1.365, 19.03, 22.176], [-0.704, 20.628, 22.176], [-2.774, 22.226, 22.176], [3.848, 20.096, 22.176], [1.779, 21.694, 22.176], [-0.291, 23.292, 22.176], [-1.532, 15.302, 22.176], [-3.602, 16.9, 22.176], [0.123, 25.955, 22.176]]}, "structure_relaxed_by_DFT": {"cell_angstrom": [[5.794, 7.457, 0.0], [-5.794, 7.457, 0.0], [0.0, 0.0, 27.676]], "elements": ["Re", "Re", "Re", "Re", "B", "B", "B", "B", "B", "B", "B", "B", "Re", "Re", "Re", "Re", "B", "B", "B", "B", "B", "B", "B", "B", "Re", "Re", "Re", "Re", "B", "B", "B", "B", "B", "B", "B", "B", "Re", "Re", "Re", "Re", "B", "B", "B", "B", "B", "B", "B", "B", "Re", "Re", "Re", "Re", "B", "B", "B", "B", "B", "B", "B", "B", "Re", "Re", "Re", "Re", "B", "B", "B", "B", "B", "B", "B", "B", "Re", "Re", "Re", "Re", "B", "B", "B", "B", "B", "B", "B", "B", "Re", "Re", "Re", "Re", "B", "B", "B", "B", "B", "B", "B", "B", "Ru", "Ru", "Ru", "Ru", "Ru", "Ru", "Ru", "Ru", "Ru", "Ru", "Ru", "Ru", "Ru", "Ru", "Ru", "Ru", "Ru", "Ru", "Ru", "Ru", "Ru", "Ru", "Ru", "Ru", "Ru", "Ru", "Ru", "Ru", "Ru", "Ru", "Ru", "Ru", "Ru", "Ru", "Ru", "Ru", "Ru", "Ru", "Ru", "Ru", "Ru", "Ru", "Ru", "Ru", "Ru", "Ru", "Ru", "Ru", "Ru", "Ru", "Ru", "Ru", "Ru", "Ru", "Ru", "Ru"], "positions_angstrom": [[-2.896, 9.321, 5.502], [0.001, 1.864, 5.502], [0.001, 9.321, 5.502], [2.898, 9.321, 5.502], [2.899, 4.072, 5.5], [0.002, 4.072, 5.5], [0.002, 11.529, 5.5], [-2.896, 4.072, 5.5], [2.898, 7.113, 5.502], [0.001, 7.113, 5.502], [0.001, 14.57, 5.502], [-2.896, 7.113, 5.502], [-1.448, 13.049, 6.213], [1.45, 5.592, 6.213], [-4.345, 5.592, 6.213], [-1.448, 5.592, 6.213], [-1.447, 10.831, 6.113], [1.45, 3.374, 6.113], [1.45, 10.831, 6.113], [-1.447, 3.374, 6.113], [-1.447, 7.811, 6.113], [-4.345, 7.811, 6.113], [1.45, 7.811, 6.113], [4.347, 7.811, 6.113], [-1.448, 9.321, 7.865], [-4.346, 9.321, 7.865], [1.449, 9.321, 7.865], [-1.448, 1.864, 7.865], [-1.448, 11.536, 7.872], [1.449, 4.079, 7.872], [1.449, 11.536, 7.872], [-1.448, 4.079, 7.872], [4.346, 7.106, 7.872], [1.449, 7.106, 7.872], [-4.346, 7.106, 7.872], [-1.448, 7.106, 7.872], [2.897, 5.593, 8.704], [0.0, 5.593, 8.704], [0.0, 13.05, 8.704], [-2.897, 5.593, 8.704], [-2.897, 10.827, 8.704], [0.0, 3.37, 8.704], [0.0, 10.827, 8.704], [2.897, 10.827, 8.704], [-2.897, 7.815, 8.704], [0.0, 0.358, 8.704], [0.0, 7.815, 8.704], [2.897, 7.815, 8.704], [-2.892, 9.321, 10.447], [0.012, 1.868, 10.423], [-0.0, 9.318, 10.425], [2.902, 9.321, 10.4], [2.904, 4.084, 10.391], [0.01, 4.086, 10.382], [-0.0, 11.539, 10.376], [-2.894, 4.084, 10.377], [2.903, 7.101, 10.377], [-0.001, 7.099, 10.384], [0.011, 14.561, 10.375], [-2.893, 7.101, 10.389], [4.36, 5.589, 11.199], [1.454, 5.592, 11.22], [-4.349, 5.596, 11.198], [-1.443, 5.594, 11.216], [-1.441, 10.827, 11.244], [1.453, 3.378, 11.249], [1.448, 10.821, 11.202], [-1.439, 3.375, 11.211], [-1.443, 7.809, 11.25], [-4.341, 7.814, 11.242], [1.448, 7.808, 11.215], [4.357, 7.82, 11.198], [-1.441, 9.311, 12.934], [-4.337, 9.331, 12.937], [1.45, 9.31, 12.886], [-1.434, 1.874, 12.88], [-1.439, 11.529, 12.923], [1.458, 4.1, 12.912], [1.432, 11.519, 12.856], [-1.417, 4.085, 12.882], [4.378, 7.124, 12.855], [1.432, 7.097, 12.888], [-4.337, 7.114, 12.919], [-1.438, 7.083, 12.914], [2.951, 5.648, 13.637], [0.006, 5.591, 13.667], [0.011, 13.054, 13.624], [-2.926, 5.532, 13.634], [-2.91, 10.816, 13.779], [-0.006, 3.36, 13.814], [0.07, 10.815, 13.805], [2.904, 10.826, 13.589], [-2.861, 7.821, 13.789], [-0.054, 0.38, 13.785], [0.018, 7.828, 13.815], [2.912, 7.814, 13.591], [-1.059, 13.892, 15.814], [-0.602, 16.548, 15.63], [-2.697, 18.167, 15.719], [-4.751, 19.692, 15.823], [1.85, 17.634, 15.695], [-0.198, 19.17, 15.882], [-2.19, 20.837, 15.91], [1.464, 14.921, 15.401], [2.169, 20.246, 15.918], [0.199, 21.855, 15.882], [-1.849, 23.453, 15.69], [2.676, 22.898, 15.732], [0.598, 24.485, 15.614], [4.317, 18.696, 15.414], [0.499, 13.712, 17.862], [0.916, 16.353, 17.83], [-1.172, 17.935, 17.912], [-3.198, 19.582, 17.897], [3.393, 17.439, 17.803], [1.318, 18.998, 17.938], [-0.728, 20.643, 17.978], [-2.833, 22.264, 17.879], [3.822, 20.086, 17.872], [1.756, 21.722, 17.914], [-0.339, 23.341, 17.898], [-1.56, 15.344, 17.853], [-3.664, 16.927, 17.84], [0.063, 25.955, 17.852], [-1.025, 13.879, 20.002], [-0.611, 16.542, 20.002], [-2.681, 18.14, 20.002], [-4.75, 19.738, 20.002], [1.872, 17.607, 20.002], [-0.197, 19.205, 20.002], [-2.267, 20.803, 20.002], [1.458, 14.944, 20.002], [2.286, 20.27, 20.002], [0.217, 21.868, 20.002], [-1.853, 23.466, 20.002], [2.7, 22.934, 20.002], [0.63, 24.532, 20.002], [4.356, 18.672, 20.002], [0.492, 13.701, 22.13], [0.906, 16.364, 22.13], [-1.163, 17.962, 22.13], [-3.233, 19.56, 22.13], [3.39, 17.43, 22.13], [1.32, 19.028, 22.13], [-0.749, 20.626, 22.13], [-2.819, 22.224, 22.13], [3.804, 20.093, 22.13], [1.734, 21.691, 22.13], [-0.335, 23.289, 22.13], [-1.577, 15.299, 22.13], [-3.646, 16.897, 22.13], [0.079, 25.952, 22.13]]}, "notes_on_the_results": {"warnings": ["The ceramic's top, from which the height is taken, is at its highest B, and 0.22 Å above the bare face's. Of the atoms in its outer 1 Å, 6 of 16 B have risen by 0.18 to 0.22 Å and 2 of 16 B have sunk by 0.12 Å. The rest have kept their heights within 0.1 Å."]}, "run_times": ["search of a film's placings with PET-MAD (152 atoms): 114 s on 16 vCPUs (Intel Xeon).", "r²SCAN+rVV10 relaxation of a slab, 5 runs (56 to 152 atoms): 56 to 479 s each on 16 vCPUs (AMD EPYC, Intel Xeon)."]}